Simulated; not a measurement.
{"formula": "Fr2KMo3F12", "space_group": "R-3m", "property": "electric field gradients and quadrupole couplings", "method": {"name": "r²SCAN+U (U = 2.7 eV on Mo)", "program": "dft", "known_error": "In our tests on 74 crystals, none a known magnet or with a U, 83 quadrupole couplings lay typically 10% from the measured ones, but small ones can be far off, and in four salts with nearly degenerate d orbitals Fe's Mössbauer splittings were mostly 1.6 to 3 times too large."}, "notes": ["The gradients are for atoms at rest. Vzz is the tensor's principal value of largest size. A coupling is the size of eQVzz/h, for the isotope's tabulated quadrupole moment Q (Stone, IAEA, INDC(NDS)-0833, 2021). A site's number counts its element's sites in the structure's order.", "We haven't compared a gradient at Fr with measurement, so the known error doesn't cover it.", "The gradients are those of the magnetic state, whose order, uneven filling of the orbitals or slight distortion can give a site a gradient or an asymmetry that the structure's symmetry forbids. Where it makes a site's atoms differ, the largest is given. An NQR line leaves out the hyperfine field of that order, which would split it.", "The values leave out spin–orbit coupling.", "The remaining notes are on the crystal's structure and ground state.", "Nearly all the compounds of Fr from which the hull is built are copies of like elements' compounds, so a missing competing phase is likelier than usual.", "The gap in r²SCAN+U may be too narrow, but a U on Mo or W can also open a gap in a crystal that is really a metal.", "r²SCAN+U can choose the wrong magnetic order, or give one to a crystal that really has none."], "caution": "The crystal's structure or ground state is in some doubt; see the notes after the results.", "structure": {"cell": {"a": 7.851, "c": 19.387}, "sites": [["Fr", "6c", 0, 0, 0.3814], ["K", "3a", 0, 0, 0], ["Mo", "9d", 0.5, 0, 0.5], ["F", "18h", 0.1319, 0.8681, 0.1571], ["F", "18h", 0.157, 0.843, 0.7291]], "relaxed_in": "r²SCAN+U (U = 2.7 eV on Mo)", "starting_structure": "a guess, made by putting other elements into another crystal's structure, with its cell estimated from like compounds, by learned potentials and a fit to DFT's volumes"}, "values": {"sites": {"Fr": {"Vzz_1e21_V_per_m2": -6.8, "asymmetry": 0.0}, "K": {"Vzz_1e21_V_per_m2": 2.8, "asymmetry": 0.0, "Vzz_axis": "along c", "isotope": "39K", "quadrupole_coupling_size_MHz": 4.08, "highest_NQR_line_MHz": 2.04}, "Mo": {"Vzz_1e21_V_per_m2": -11.2, "asymmetry": 0.26, "isotope": "95Mo", "quadrupole_coupling_size_MHz": 5.98, "highest_NQR_line_MHz": 1.77}, "F1": {"Vzz_1e21_V_per_m2": 10.1, "asymmetry": 0.44}, "F2": {"Vzz_1e21_V_per_m2": 7.52, "asymmetry": 0.05}}}, "ground_state": {"method": "r²SCAN+U", "program": "dft", "energy_above_hull_meV_per_atom": 6, "magnetic_order": "ferrimagnetic", "kind_of_order_is_decided_in_this_method": false}, "notes_on_the_results": {"notes": ["The remaining notes are on the crystal's structure and ground state.", "The magnetic order is undecided, since the lowest states are too close to rank with confidence.", "The gap depends on the order: in r²SCAN+U and on the same k-points, another state, with opposed spins and no net moment, has a gap that is 0.35 eV wider."]}, "run_times": {"this_property": ["r²SCAN+U single point with electric field gradients (18 atoms, 128 k-points, spin-polarised): 58 s on 16 vCPUs (Intel Xeon)."]}}